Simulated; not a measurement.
{"step": "AlH3(N(CH3)3)* → AlH3* + N(CH3)3*", "covered_by": "iPr-amd*, 1 in the cell, or 0.6 a nm²", "abbreviations": {"iPr-amd": "N,N'-diisopropylacetamidinate, C8H17N2"}, "face": "NiAl(110)", "about": "Part of a network of reactions for the thermal atomic layer deposition of NiAl on itself. The slab was cut from the crystal at rev-vdW-DF2's lattice (a = 2.881 Å), and is 6.2 Å thick, with its lowest 50% of atoms held and Al and Ni outermost. In rev-vdW-DF2 it had the lowest surface energy of 8 endings of 5 low-index faces that aren't polar, each in its smallest cell, at chemical potentials midway between those of the film's equilibria with its two neighbouring solids. In rev-vdW-DF2's tests of this slab with Cl, CO and an adatom, a finer k-mesh than the energies' moved an energy of adsorption by up to 0.02 eV (1.2%), a wider cell (where the site was the same) by 0.01 eV (1.1%), and more held layers by 0.04 eV (2.9%), where the percentages are of those energies' mean size.", "method": "Plane-wave PAW DFT in our DFT code. rev-vdW-DF2 made the structures and vibrations, from starts that learned potentials proposed, and r²SCAN+rVV10, optB88-vdW and RPBE are single points on those structures. optB88-vdW is close kin to rev-vdW-DF2, so their agreement shows little. RPBE has no dispersion, so it binds large fragments too weakly, to the slab and to each other. A star marks what is adsorbed. Energies are electronic, with no zero-point energy unless they say so. PET-MAD ran with D3 dispersion. The slab is Al56Ni56, with its lowest 56 atoms held, in a cell of 1.64 nm² by 25 Å, with a dipole correction. Its k-mesh is 2×2 shifted for structures and 3×3 for energies, which are extrapolated from a Gaussian smearing of 0.2 eV. Each energy had a search for lower electronic states. rev-vdW-DF2's also tested for a magnet, and the other methods have spin only where it found one. In a bond or a structure the slab's atoms are marked (s) and the layer's (l), and z is from the slab's highest atom under the layer alone. Atoms count as bonded within 1.22 times the sum of their covalent radii plus 0.1 Å, and hollows of different stacking aren't told apart. Wavenumbers are with the slab held still, so by the reduced mass the stretch of a bond to one of its atoms is too low, by up to about half where that atom is much the lighter. The layer is held still too, so the stretch of a heavy atom's bond to one of its light atoms can be several times too low. The layer's copies are spectators, and whatever the equation names is added to them. Every structure has that same count, which stay whole on the slab but are arranged anew, and its energy is taken against the layer alone, as its own search arranged it, which needn't be the lowest way. What is added can squeeze the spectators into the rest of a small cell, which can cost more than on a wide face at this coverage. Only a metal atom that is added, bare or in a complex, may bond to spectators, and not if one of its ligands is their like. Any other bond to one counts as another species, and so as another step. Whether such a layer would form, or last at a process's temperature, isn't tested here. Each reactant and product is at its lowest found, in a cell of its own with the whole layer. But AlH3(N(CH3)3)* was sought by landing the free molecule, so a lower form may lie behind a barrier. A path may pass through such a form, and the values still count from the given one.", "the_layer_alone_in_rev-vdW-DF2": {"copies_by_their_bonds": {"N to 1 Al (×2)": 1}}, "search": "The learned potential PET-MAD began 18 scans and 40 guesses with the bonds half made, tried tops in 64 further arrangements of the spectators, and refined the lowest. DFT tried 4 of its lowest paths, and a lower one may exist. Moves between sites, of the spectators too, are taken to be faster than the step.", "known_errors": ["Against 15 barriers of small molecules on Ru, Rh, Ir and NiAl, derived from measurements (three are those of functionals that match molecular beams, one of them RPBE), the mean absolute error was 0.41 eV (46% of the mean size) in rev-vdW-DF2, 0.50 (55%) in r²SCAN+rVV10, 0.35 (39%) in optB88-vdW and 0.16 (18%) in RPBE. On average rev-vdW-DF2 put the 7 from the gas 0.56 eV (77%) too low, the 5 splittings on the surface 0.29 eV (31%) too low and the 3 recombinations 0.28 eV (22%) too high. In rev-vdW-DF2, 29 differences between them of over 0.2 eV (0.87 on average) were 58% off, and 86% had the right sign. So rev-vdW-DF2 missed our pass mark (0.2 eV and 25%, with differences under 50% off and 85% right in sign). RPBE met it. Trends between faces are barely tested. No measured case had a halogen, a precursor or a large ligand, or was on Mo or a silicide.", "In all 26 whole reactions that were checked against tabulated enthalpies (of metal halides, carbonyls and RuO₄), all four methods put the way from the gaseous precursor to the film too far uphill, by a mean 1.6 to 1.9 eV a molecule (47% to 57% of the mean size). Their spread doesn't show this error, and how it's shared among the steps is unknown.", "That check is of clean faces. Among spectators only two values were checked, water's binding among O on Ru and CO's barrier to burning among O on Rh (with 0.44 of a layer, against the measured 0.5), and the mean absolute error was 0.18 eV (20% of the mean size) in rev-vdW-DF2, 0.33 (37%) in r²SCAN+rVV10, 0.18 (21%) in optB88-vdW and 0.27 (30%) in RPBE. These are too few for a pass.", "A lower arrangement may exist. A fragment that is no step's reactant has seldom had such a start.", "It found one for 1 of the 2 that had none.", "In 14 random cases with no spin in the narrower cells, VASP's r²SCAN+rVV10 gave the saddles' heights over their two ends within 0.008 eV of this program's on average (1.0% of their mean size), and 0.04 eV at worst."], "outcome": "On the lowest proposed path DFT couldn't converge this step's saddle, so the barrier is only an estimate, which may be too high or too low. The top is no stationary point: DFT relaxed it with its reacting coordinates held where PET-MAD's path was highest, and with springs on any other bond within the adsorbate that was about to part. ", "entrance": "PET-MAD pressed the molecule through the layer onto the slab and lifted it off in several ways, and DFT relaxed only the highest point of the lowest one or two, with the height of its centre held and springs that keep its bonds from stretching far, which can raise it. A point whose layer then moved by over 0.8 Å is passed over, so the easiest way in may be lower. It lay 3.2 Å from the slab, and at -0.50 eV against the free molecule in rev-vdW-DF2. So no clear barrier over the gas was seen, but the potential may hide one further in. The layer moved by up to 0.3 Å in that relaxation, so a point further in may lie higher.", "in_rev-vdW-DF2": {"apart": {"AlH3(N(CH3)3)*": "Al to 2 Al and 2 Ni; H to 1 Ni (×2)"}, "at_the_top": {"bonds_to_the_slab_Å": {"Al1–Ni(s)": [2.46, 2.49], "Al1–Al(s)": [2.69, 2.95], "H15–Ni(s)": [1.57], "H17–Al(s)": [1.73]}, "own_bonds_Å": {"C2–N6": 1.46, "N6–C7": 1.46, "N6–C11": 1.46, "Al1–H15": 1.85, "Al1–H16": 1.59, "Al1–H17": 1.8}, "bader_charge_e": -0.08, "bader_charges_e": {"Al1": 1.92, "C2": 0.31, "N6": -0.98, "C7": 0.32, "C11": 0.32}, "work_function_eV": {"the_layer_alone": 3.99, "with_it": 3.79}, "to_the_nearest_spectators_Å": ["H9–H(l) 2.56"], "structure_Å": "Al1 0.00 0.00 1.66; C2 0.76 3.50 3.13; H3 0.19 3.99 2.32; H4 0.82 4.21 3.98; H5 1.78 3.30 2.77; N6 0.10 2.25 3.50; C7 -1.29 2.48 3.86; H8 -1.82 2.96 3.02; H9 -1.78 1.52 4.08; H10 -1.38 3.14 4.76; C11 0.83 1.61 4.60; H12 1.87 1.42 4.29; H13 0.84 2.25 5.51; H14 0.35 0.65 4.85; H15 1.48 1.05 1.28; H16 -0.61 -0.40 3.07; H17 1.13 -1.39 1.57; Al(s) -1.25 1.89 -0.23; Al(s) 1.20 -1.58 -0.15; Ni(s) -1.20 -0.59 -0.41; Ni(s) 1.16 1.09 -0.25; H(l) -3.84 1.26 2.59"}}, "notes": ["Some of the clean face's values are from a cell of another width.", "The clean face's top is no saddle."], "run_times": ["a search for a fragment's layers with the learned potential PET-MAD (274 atoms): 4,321 s on 16 vCPUs (AMD EPYC).", "anneals by molecular dynamics, and relaxations with a learned potential, and not DFT (139 atoms): 133 s on one shared H100.", "relaxations with a learned potential, and not DFT (139 atoms): 2 s on one shared H100.", "rev-vdW-DF2 relaxation of a slab in our DFT code, 5 runs (139 atoms): 253 to 486 s each on 16 vCPUs (AMD EPYC).", "rev-vdW-DF2 single point on a slab in our DFT code, with a search for lower electronic states, 4 runs (139 to 156 atoms): 71 to 593 s each on 16 vCPUs (AMD EPYC, Intel Xeon).", "a search for a fragment's poses with the learned potential PET-MAD (129 atoms): 1,494 s on 16 vCPUs (Intel Xeon).", "a search for a step's saddles with the learned potential PET-MAD, 2 runs (129 to 156 atoms): 1,323 to 3,152 s each on 16 vCPUs (Intel Xeon).", "a search for a fragment's poses among spectators with the learned potential PET-MAD (156 atoms): 2,226 s on 16 vCPUs (Intel Xeon).", "rev-vdW-DF2 search for a saddle and its ends in our DFT code, with the learned potential PET-MAD choosing the steps (156 atoms): 8,391 s on 16 vCPUs (AMD EPYC).", "r²SCAN+rVV10 single point on a slab in our DFT code, with a search for lower electronic states, 2 runs (139 to 156 atoms): 360 to 424 s each on 16 vCPUs (AMD EPYC, Intel Xeon).", "optB88-vdW single point on a slab in our DFT code, with a search for lower electronic states, 2 runs (139 to 156 atoms): 91 to 189 s each on 16 vCPUs (AMD EPYC, Intel Xeon).", "RPBE single point on a slab in our DFT code, with a search for lower electronic states, 2 runs (139 to 156 atoms): 128 to 153 s each on 16 vCPUs (AMD EPYC, Intel Xeon).", "rev-vdW-DF2 force constants of an adsorbate by finite differences in our DFT code, 3 runs (156 atoms): 827 to 1,623 s each on 16 vCPUs (AMD EPYC)."]}